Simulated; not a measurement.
{"formula": "SrCu2GeS4", "space_group": "P3_221", "property": "point defect", "of": {"defect": "La on Sr's site"}, "method": {"name": "HSE06 supercell at one k-point, with the atoms held where r²SCAN left them after a search in PBEsol, and corrected for its size", "program": "VASP 6.6.1, with our DFT code for the band gap and the permittivities, and pydefect 0.10.1 for the correction", "known_error": "Twenty donors' levels were 0.13 eV from measured ones on average, but the eight deeper than 0.1 eV were 0.3 off and the worst 1.2."}, "notes": ["Charges from +1 to −1 were calculated, in a supercell of 72 atoms whose images lie 10.6 Å apart. There, at one mean-value k-point, away from Γ, VASP relaxed eleven defect structures with PBEsol, and then, with r²SCAN, the best at each charge that the defect held. A relaxation stops, often at its first step in the second functional, once it is predicted to gain under 4 meV more in the first or 8 meV in the second, and that gain is counted. One that runs out of steps may have up to 50 meV left. The size correction (after Kumagai and Oba) uses a static permittivity of 10.7 to 11.0 by axis.", "Where La has a partly filled d or f shell, its levels are less sure, since its structures and spins come from semilocal functionals, and a hybrid too can misplace such a shell.", "This La has its usual valence at a charge of +1, so at −1 the last electrons may be trapped on the host's atoms beside it. Only the nearest neighbours are listed, so longer bonds may be left out.", "The remaining notes are on the crystal's structure and ground state.", "r²SCAN puts Cu's and Ag's filled d levels too high, so such a compound's gap is typically 0.6 to 1.1 eV too narrow, and can close."], "caution": "Some of these results are doubtful; see the notes after them.", "structure": {"cell": {"a": 6.138, "c": 15.208}, "sites": [["Sr", "3a", 0.4454, 0, "2/3"], ["Cu", "6c", 0.0752, 0.4237, 0.5782], ["Ge", "3b", 0.2854, 0, "1/6"], ["S", "6c", 0.0371, 0.5277, 0.948], ["S", "6c", 0.1022, 0.7674, 0.5022]], "relaxed_in": "r²SCAN", "starting_structure": "a measured one from the Crystallography Open Database"}, "values": {"host_band_gap_eV": 2.39, "stable_charges": null, "transition_levels": [{"charges": "+1/-1", "above_valence_band_eV": null, "below_conduction_band_eV": null}]}, "ground_state": {"method": "r²SCAN", "program": "our DFT code", "energy_above_hull_meV_per_atom": 0, "magnetic_order": "none"}, "notes_on_the_results": {"notes": ["VASP then ran HSE06 on two of the defect's structures and on the perfect cell, with the atoms held. Those are the states that were stable in r²SCAN or might become so, with any other spin that lay lowest in PBEsol but that neither of the two could hold, and the hybrid hasn't tested any other charge. The valence-band top is the perfect cell's highest level, moved by r²SCAN's step from its k-point to the true top, and the gap of 2.4 eV is HSE06's by our DFT code.", "As the Fermi level rises through the gap, the defect's charge seems to go from +1 to −1. (+1/−1) isn't settled: at a charge of 0, the search for a trapped electron found only one that has at most a quarter of its orbital on any one atom, and whose depth this method can't give. Such a carrier can still be a small polaron that one atom shares with its neighbours. By r²SCAN or r²SCAN+rVV10, with the self-interaction taken out, most that we examined had over two thirds of their orbital on seven atoms. Whatever that state's energy, the charges +1 and −1 cross 2.08 eV above the valence-band top and 0.30 eV below the conduction-band bottom, so the donor level is at least that deep. The charge of −1 may not be stable at all, since the state at a charge of 0 may lie lower.", "Counting from the valence-band top, the study from r²SCAN's energies, in the same gap, has (+1/−1) unsettled at 1.98 eV. Not all of that study's levels are settled.", "At a charge of +1, it has 8 S at 3.02 to 3.13 Å and 6 Cu at 3.38 to 3.77 Å, where Sr had 8 S at 3.11 to 3.20 Å and 6 Cu at 3.38 to 3.76 Å. At a charge of −1, it has 8 S at 2.66 to 3.26 Å and 6 Cu at 3.37 to 3.87 Å, where Sr had 8 S at 3.11 to 3.20 Å and 6 Cu at 3.38 to 3.76 Å.", "The remaining notes are on the crystal's structure and ground state.", "The crystal's relaxation began in space group P3_2 with 24 atoms in the primitive cell, and ended within 0.03 Å of the higher symmetry of space group P3_221.", "An estimate puts this formula's other structure higher. It rests on a stored DFT result in ABINIT's r²SCAN, shifted by a fit to the scale of our DFT code's r²SCAN. Only the shift depends on a structure that a learned potential relaxed."]}, "run_times": {"this_property": ["Our DFT code, r²SCAN single point, 2 runs (24 atoms): 23 s (72 k-points) and 28 s (32 k-points) on 4 vCPUs.", "Our DFT code, HSE06 single point with band energies (24 atoms, 32 k-points, bands at 4 k-points): 4.4 min on 16 vCPUs (AMD EPYC).", "Our DFT code, r²SCAN single point with band energies (24 atoms, 50 k-points, bands at 4 k-points): 16 s on 16 vCPUs (AMD EPYC).", "Our DFT code, r²SCAN DFPT Γ-point phonons, permittivity and Born charges with their ground state (24 atoms, 36 k-points, further k-points of its own for the field's response): 4.0 min on 16 vCPUs (Intel Xeon).", "pydefect, finite-size charge corrections, 17 runs: 2 to 3 s each on 4 vCPUs, summing to 46 s.", "Its runs, timed or not, include those on the perfect crystal, and the semilocal search for the defect's structures."]}}